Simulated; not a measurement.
{"formula": "Y2CSb", "space_group": "P6_3/mmc", "property": "Mössbauer parameters", "of": {"nucleus": "121Sb"}, "method": {"name": "r²SCAN", "program": "dft", "known_error": "In our tests its isomer shifts missed 16 measured ones by 0.5 mm/s on average, and its quadrupole couplings missed 83 measured ones of various elements, three of them Sb's, by 10% in the median."}, "notes": ["The parameters are for atoms at rest. Velocities are for the γ ray of 37.13 keV. The coupling is eQVzz, for the ground level's tabulated quadrupole moment Q of −543 mb (Stone, IAEA, INDC(NDS)-0833, 2021).", "The isomer shift is against InSb, from the density at the nucleus by a straight line that is fitted to the measured shifts of 16 sites. In our tests that line put InSb itself at +0.47 mm/s, and not at zero. How well it ranks similar crystals hasn't been tested.", "Spin–orbit coupling is left out, which can move the gradients at and beside Sb. In our tests it moved some heavy elements' by next to nothing, and Bi's in Bi₂Se₃ by over half."], "structure": {"cell": {"a": 3.698, "c": 14.957}, "sites": [["Y", "4f", "1/3", "2/3", 0.5889], ["C", "2a", 0, 0, 0], ["Sb", "2c", "1/3", "2/3", 0.25]], "relaxed_in": "r²SCAN", "starting_structure": "a calculated one from the Alexandria database"}, "values": {"sites": {"Sb": {"isomer_shift_mm_per_s": -0.36, "quadrupole_coupling_mm_per_s": 14.25, "Vzz_1e21_V_per_m2": -32.5, "asymmetry": 0, "Vzz_axis": "along c"}}}, "ground_state": {"method": "r²SCAN", "program": "dft", "energy_above_hull_meV_per_atom": 128, "magnetic_order": "none"}, "notes_on_the_results": {"notes": ["By Löwdin's projections, Sb's valence shell holds 1.63 s and 3.66 p electrons, of which the p orbital along the axis of Vzz holds 1.42 electrons, and the two across it 1.12 each on average. These counts move charge from anions to cations, so they compare only between sites with like neighbours, and to about 0.03 electron. In our tests such counts followed large changes of a gradient, but not always those of about 10%. In a few test crystals an s electron was worth about −19 mm/s of shift, and a p electron +1."]}, "run_times": {"this_property": ["r²SCAN single point with electric field gradients (8 atoms, 2,904 k-points): 11 s on 16 vCPUs (Intel Xeon).", "r²SCAN single point with electric field gradients (8 atoms, 1,445 k-points): 26 s on 4 vCPUs (Intel Xeon).", "r²SCAN single point (8 atoms, 676 k-points): 26 s on 4 vCPUs (Intel Xeon).", "Together these used 6.4 vCPU-minutes."]}}